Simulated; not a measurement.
{"material": "amorphous Ge₄₅Sb₂₅Se₃₀", "family": "selector and phase-change alloys", "design": {"base": "Ge", "second": "Se", "second_percent": 30, "third": "Sb", "third_percent": 25, "fourth": null, "fourth_percent": 0}, "nominal_atomic_percent": {"Ge": 45.0, "Sb": 25.0, "Se": 30.0}, "method": "One cell of this glass, which learned potentials quenched from the melt and DFT then relaxed. One cell's values scatter about the glass's. The melts were cooled under a load, which was chosen to bring six trial glasses near their measured densities. So fast a quench leaves more disorder than a real glass has, and the composition may really crystallise or unmix. VASP then calculated the cells in r²SCAN+rVV10 at one k-point, without spin. A cell counts as relaxed if no force is over 0.15 eV/Å. A learned potential proposes how the ions follow a strain or a field, and directions in which it slides are pinned. That can leave one cell's modulus a fifth too high. The moduli are Voigt's averages, an upper bound. Neighbours are counted within 0.4 Å of the sum of their covalent radii but not across four-membered rings, and their means are over the atoms. The mean bond length averages each kind of bond's median. The formation energy is from the elements' crystals and molecules, whose runs had their own cutoff and k-meshes, with no correction. The electrons' responses are plain r²SCAN's. The spectrum is of independent electrons on a finer mesh, with the empty bands raised by HSE06's shift. Tauc's line is fitted where α is 100,000 to 400,000 per cm. The index is at 1550 nm, from that spectrum alone. The index leaves out the defects' absorption, below the Tauc gap or under 0.25 eV in r²SCAN. A nearly gapless cell's index can be a fifth from the others'.", "check_against_measurements": {"summary": "Against measurements on chalcogenide films and glasses, this method's mean error, and its root-mean-square error in a change, were: density 3% low and 4% (32 cases, and 1 with no value); Young's modulus 14% low and 20% (32 cases); index 7% high and 11% (18 cases); dielectric constant κ 4% high and 24% (8 cases, and 2 with no value); Tauc gap 22% low and 29% (27 cases). Over amorphous materials of all sorts, they were 1% high and 2% for 50 bond lengths, and 1% high and 13% for 53 coordination numbers. Between like materials the Tauc gap did no better than predicting no change. There were too few cases to judge dielectric constant κ. No formation energy or thermal conductivity was compared.", "properties": {"density": {"bar": "met", "least_change_taken_as_resolved": "10%"}, "Young's modulus": {"bar": "missed, with an error in a change of 20%, against a bar of 13% and 44% for predicting no change", "least_change_taken_as_resolved": "22%"}, "refractive index": {"bar": "missed, with an error in a change of 11%, against a bar of 3.5% and 22% for predicting no change", "least_change_taken_as_resolved": "13%"}, "mean bond length": {"bar": "missed, with an error in a change of 2.7% among films, against a bar of 2% and 22% for predicting no change", "least_change_taken_as_resolved": "4%"}, "mean coordination number": {"bar": "missed, with an error in a change of 13% (15% among films), against a bar of 10% and 69% for predicting no change", "least_change_taken_as_resolved": "17%"}}, "failed": {"Tauc gap, between like materials": "an error in a change of 29%, against a bar of 9% and 24% for predicting no change"}}, "atoms_in_the_cell": {"Ge": 46, "Sb": 26, "Se": 31}, "density_g_per_cm3": 5.253, "youngs_modulus_gpa": 36.606, "mean_coordination": 3.223, "mean_bond_length_angstrom": 2.582, "formation_energy_ev_per_atom": 0.006, "refractive_index": 4.277, "bulk_modulus_gpa": 26.742, "shear_modulus_gpa": 14.391, "hse06_gap_between_levels_at_gamma_ev": 0.55, "failures": ["It gave no response to a field. Its gap in r²SCAN is under 0.25 eV, which is too narrow for a finite field."], "structure_from_the_learned_potential": {"cubic_cell_side_angstrom": 14.11, "positions_angstrom": {"Ge": [[12.838, 11.508, 5.928], [2.087, 1.511, 9.512], [9.818, 3.815, 8.422], [10.614, 5.563, 11.619], [12.655, 10.983, 8.542], [4.168, 6.588, 6.919], [1.862, 9.79, 11.034], [13.803, 7.48, 13.396], [9.495, 3.363, 11.958], [6.31, 9.048, 5.054], [7.074, 3.825, 12.112], [6.256, 5.742, 3.968], [1.496, 7.534, 11.83], [6.44, 5.725, 6.492], [0.85, 9.754, 8.677], [0.479, 12.97, 6.722], [1.727, 0.642, 5.546], [0.349, 4.122, 11.519], [0.921, 8.101, 6.676], [4.034, 8.055, 4.894], [11.208, 5.59, 3.194], [5.699, 12.76, 2.686], [8.507, 0.309, 2.271], [2.193, 13.166, 9.856], [9.424, 11.22, 6.191], [12.271, 9.4, 4.759], [6.523, 5.29, 10.245], [10.335, 2.458, 0.001], [2.351, 2.33, 7.17], [9.203, 12.13, 10.36], [0.688, 5.178, 2.1], [2.332, 3.155, 12.706], [10.071, 3.384, 6.028], [7.399, 4.265, 8.255], [3.784, 2.726, 10.846], [5.383, 0.468, 4.384], [4.989, 12.198, 11.988], [12.684, 11.087, 11.113], [4.176, 6.617, 2.861], [3.538, 13.37, 13.772], [6.227, 8.758, 8.912], [3.612, 6.387, 12.317], [1.974, 5.84, 6.176], [9.728, 3.967, 1.941], [12.17, 9.179, 12.666], [7.13, 7.534, 10.912]], "Sb": [[8.499, 9.37, 13.863], [6.83, 11.575, 5.914], [0.72, 7.93, 1.681], [10.485, 1.763, 10.01], [5.72, 7.748, 13.24], [1.136, 1.274, 3.032], [3.839, 5.181, 9.883], [11.019, 13.915, 3.04], [2.37, 11.36, 0.978], [6.581, 5.18, 0.267], [12.502, 13.191, 0.689], [10.015, 10.202, 8.619], [10.927, 13.348, 5.845], [7.982, 1.613, 5.31], [7.205, 3.36, 3.072], [7.682, 11.941, 12.625], [6.282, 1.919, 7.692], [12.127, 8.137, 2.422], [0.899, 12.051, 12.01], [0.808, 6.076, 9.774], [12.676, 5.054, 13.309], [4.425, 2.159, 2.511], [11.143, 10.281, 0.733], [9.765, 8.189, 11.533], [0.408, 12.62, 2.728], [12.44, 2.295, 3.305]], "Se": [[13.163, 13.432, 8.595], [7.396, 7.788, 3.302], [3.356, 4.774, 0.007], [8.619, 0.101, 9.227], [6.53, 11.083, 8.497], [9.08, 5.881, 0.587], [4.422, 3.114, 6.237], [11.117, 12.773, 11.728], [7.92, 12.014, 2.43], [4.514, 10.728, 2.304], [7.496, 7.88, 6.972], [12.676, 7.812, 6.49], [5.86, 1.825, 11.617], [2.026, 9.425, 4.977], [13.362, 5.176, 4.098], [12.656, 1.731, 0.078], [9.907, 9.485, 4.659], [5.423, 0.31, 0.791], [9.002, 0.497, 13.99], [3.893, 8.3, 8.573], [11.245, 5.56, 9.248], [13.986, 2.153, 10.228], [12.204, 2.339, 5.915], [3.659, 13.387, 5.555], [2.532, 4.992, 3.855], [0.744, 4.078, 7.141], [2.22, 11.643, 7.852], [4.59, 13.392, 9.981], [9.928, 5.66, 5.233], [1.813, 0.978, 13.595], [4.226, 9.984, 11.512]]}}, "structure_relaxed_by_dft": {"cubic_cell_side_angstrom": 14.146, "positions_angstrom": {"Ge": [[12.829, 11.581, 6.057], [2.109, 1.523, 9.532], [9.833, 3.792, 8.417], [10.624, 5.573, 11.599], [12.663, 10.977, 8.562], [4.234, 6.634, 6.812], [1.828, 9.786, 11.008], [13.792, 7.501, 13.438], [9.534, 3.351, 12.008], [6.376, 9.047, 4.998], [7.096, 3.806, 12.118], [6.282, 5.729, 3.852], [1.452, 7.556, 11.854], [6.478, 5.697, 6.412], [0.83, 9.805, 8.681], [0.462, 13.051, 6.754], [1.73, 0.648, 5.536], [0.313, 4.085, 11.572], [0.967, 8.203, 6.665], [4.087, 8.098, 4.812], [11.211, 5.67, 3.28], [5.673, 12.775, 2.692], [8.49, 0.309, 2.306], [2.143, 13.208, 9.907], [9.466, 11.3, 6.254], [12.379, 9.547, 4.708], [6.601, 5.318, 10.249], [10.394, 2.468, 0.047], [2.371, 2.333, 7.176], [9.228, 12.127, 10.39], [0.62, 5.153, 2.162], [2.286, 3.129, 12.768], [10.132, 3.39, 6.019], [7.414, 4.269, 8.244], [3.769, 2.778, 10.911], [5.375, 0.443, 4.44], [4.958, 12.142, 12.034], [12.704, 11.142, 11.133], [4.169, 6.678, 2.756], [3.527, 13.385, 13.796], [6.317, 8.782, 8.84], [3.568, 6.43, 12.426], [2.0, 5.922, 6.205], [9.849, 3.871, 2.083], [12.232, 9.278, 12.76], [7.188, 7.569, 10.888]], "Sb": [[8.476, 9.427, 13.995], [6.876, 11.575, 5.838], [0.735, 7.887, 1.667], [10.491, 1.744, 10.021], [5.801, 7.721, 13.237], [1.157, 1.362, 3.008], [3.887, 5.252, 9.986], [11.026, 13.933, 3.111], [2.303, 11.395, 0.957], [6.609, 5.132, 0.262], [12.634, 13.159, 0.761], [10.016, 10.172, 8.665], [10.942, 13.483, 5.957], [8.085, 1.627, 5.333], [7.233, 3.287, 3.003], [7.682, 11.952, 12.643], [6.332, 1.899, 7.676], [12.172, 8.196, 2.414], [0.898, 12.042, 12.065], [0.896, 6.024, 9.83], [12.653, 5.068, 13.327], [4.351, 2.101, 2.55], [11.15, 10.371, 0.791], [9.875, 8.237, 11.655], [0.528, 12.696, 2.82], [12.434, 2.312, 3.29]], "Se": [[13.246, 13.487, 8.691], [7.521, 7.781, 3.275], [3.174, 4.829, 0.067], [8.578, 0.092, 9.325], [6.424, 11.131, 8.431], [9.091, 5.8, 0.694], [4.462, 3.062, 6.21], [11.05, 12.748, 11.87], [7.918, 12.01, 2.477], [4.515, 10.734, 2.159], [7.566, 7.879, 6.924], [12.754, 7.946, 6.46], [5.85, 1.811, 11.555], [2.08, 9.496, 4.935], [13.372, 5.272, 4.183], [12.691, 1.685, 0.163], [9.989, 9.601, 4.673], [5.386, 0.322, 0.812], [9.034, 0.508, 14.055], [3.987, 8.252, 8.561], [11.2, 5.599, 9.226], [13.992, 2.167, 10.174], [12.293, 2.381, 5.947], [3.583, 13.314, 5.446], [2.535, 5.088, 3.887], [0.787, 4.128, 7.138], [2.219, 11.695, 7.871], [4.58, 13.388, 10.055], [9.992, 5.729, 5.36], [1.787, 0.947, 13.658], [4.214, 9.94, 11.432]]}}, "run_times": ["melt and quench on a learned NEP in LAMMPS, and an anneal on PET-MAD-S 1.6, 6 runs (97 to 103 atoms): 904 to 1,262 s each on 4 vCPUs (AMD EPYC, Intel Xeon).", "r²SCAN+rVV10 relaxation in VASP, 6 runs (97 to 103 atoms): 595 to 1,357 s each on 16 vCPUs (AMD EPYC, Intel Xeon).", "a step, with no result, 4 runs: 89 to 140 s each on 16 vCPUs (AMD EPYC).", "r²SCAN+rVV10 elastic constants in VASP, 6 runs (97 to 103 atoms): 767 to 1,281 s each on 16 vCPUs (AMD EPYC, Intel Xeon).", "HSE06 levels in VASP, 4 runs (97 to 103 atoms): 139 to 380 s each on 16 vCPUs (AMD EPYC, Intel Xeon).", "r²SCAN optical spectrum in VASP, 4 runs (97 to 103 atoms): 475 to 732 s each on 16 vCPUs (AMD EPYC, Intel Xeon)."]}